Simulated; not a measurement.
{"material": "amorphous La₀.₇B₀.₃O₁.₅ on GaN", "family": "amorphous insulators on GaN and silicon carbide", "design": {"channel": "GaN", "host": "La", "guest": "B", "share": 0.3, "nitrogen": 0}, "what": "one cell of amorphous La₀.₇B₀.₃O₁.₅", "formula": "La28B12O60", "method": "Quenched from the melt with the learned potential PET-MAD, which also gave the vibrations, and relaxed with its cell in r²SCAN (our DFT code). The gap with vibrations is from one snapshot, so its difference from the gap at rest is noisy. A gap is at Γ. It passes over one filled level for every 20 anions, and up to as many empty ones that are spread over fewer than ten atoms. The optical permittivity is from r²SCAN in VASP.", "check_against_measurements": {"summary": "Barriers for holes were compared with 18 photoemission values from three groups, mostly of simple oxides on GaN. A change of insulator within one group's values was 0.63 eV off, against 1.03 eV for predicting no change, but among the metal oxides alone it was hardly better than predicting no change. Barriers for electrons failed the same check (1.6 eV off, no better than no change), and oxynitrides, the interface's own dipole and the other properties are unchecked.", "properties": {"barrier for holes": {"bar": "missed, with an error in a change of 0.63 eV, where 0.5 was allowed and predicting no change gives 1.03", "least_change_taken_as_resolved": "0.65 eV"}}, "failed": {"barrier for electrons": "an error in a change of 1.63 eV, against a bar of 0.50 and 1.60 for predicting no change"}}, "known_limit": "Against 12 measured cases on GaN and SiC, ten of this method's conduction edges were within about 0.8 eV, as often high as low. MgO's was about 3 eV too low, and that of an oxide of Al and Ti 1.5 eV too high. So a change in the barrier for electrons between insulators was no better than predicting none.", "caveats": ["By our own rule, a cell is partly crystallised if its cations' strongest Bragg peak is over half a perfect crystal's. Glassy ones have 0.15 to 0.4 of it, and some lie between.", "The hybrid's gaps of these glasses can miss those of real films by about 2 eV either way. Silica's is 9.9 eV against a measured 8.9 (Afanas'ev and Stesmans, 2000), and MgO's barriers on GaN are 2.3 eV for holes and 0.1 for electrons, against a measured 1.2 and 2.8 (Supardan and colleagues, 2019)."], "quench_ps": 13.8, "partly_crystallised": false, "density_g_cm3": 5.529, "optical_permittivity_zz": 3.74, "gap_ev": {"r2scan": 3.997, "hse06": 5.008, "dielectric_dependent_pbe0": 5.901, "dielectric_dependent_pbe0_with_vibrations": 5.725}, "cations": {"B": {"anions_around": 3.0, "median_bond_angstrom": 1.382}, "La": {"anions_around": 7.179, "median_bond_angstrom": 2.533}}, "largest_force_left_ev_angstrom": 0.617, "structure_from_learned_potential": {"lattice_angstrom": [[11.584, 0.0, 0.0], [0.0, 11.584, 0.0], [0.0, 0.0, 11.584]], "sites_fractional": [["B", 0.4207, 0.5186, 0.6283], ["O", 0.9942, 0.9001, 0.1003], ["O", 0.8402, 0.8116, 0.862], ["La", 0.975, 0.8022, 0.3031], ["B", 0.911, 0.9771, 0.1316], ["La", 0.6909, 0.6536, 0.3028], ["La", 0.3692, 0.1842, 0.3325], ["La", 0.6424, 0.3486, 0.3655], ["O", 0.1238, 0.9246, 0.421], ["O", 0.5566, 0.8371, 0.8909], ["O", 0.1504, 0.5618, 0.5504], ["La", 0.1875, 0.0276, 0.5995], ["O", 0.2371, 0.2166, 0.6726], ["La", 0.1632, 0.0331, 0.0731], ["O", 0.2653, 0.4616, 0.8804], ["La", 0.5124, 0.2667, 0.0075], ["La", 0.2038, 0.2676, 0.8585], ["O", 0.6096, 0.7917, 0.1724], ["B", 0.7535, 0.8091, 0.5214], ["La", 0.5316, 0.7253, 0.7151], ["O", 0.373, 0.6293, 0.623], ["O", 0.3486, 0.426, 0.6335], ["La", 0.3762, 0.4771, 0.2282], ["O", 0.8692, 0.6768, 0.198], ["La", 0.7037, 0.4528, 0.7515], ["B", 0.1515, 0.2994, 0.1318], ["O", 0.8884, 0.3965, 0.8164], ["O", 0.7056, 0.9888, 0.4264], ["La", 0.4382, 0.2379, 0.6481], ["B", 0.8769, 0.4174, 0.4497], ["B", 0.3509, 0.5236, 0.9299], ["O", 0.5266, 0.2356, 0.4695], ["La", 0.1981, 0.7323, 0.0572], ["O", 0.9709, 0.5846, 0.7803], ["B", 0.1673, 0.9656, 0.3189], ["B", 0.7833, 0.0062, 0.5123], ["O", 0.4966, 0.027, 0.2998], ["La", 0.9602, 0.173, 0.3544], ["O", 0.7707, 0.1553, 0.8176], ["O", 0.5458, 0.5219, 0.3283], ["La", 0.8778, 0.2513, 0.0013], ["O", 0.645, 0.7752, 0.5479], ["O", 0.0396, 0.2568, 0.1542], ["O", 0.8138, 0.4868, 0.3752], ["O", 0.028, 0.9854, 0.7439], ["La", 0.2336, 0.719, 0.463], ["La", 0.9355, 0.2078, 0.6885], ["O", 0.8332, 0.3752, 0.5513], ["O", 0.8924, 0.9944, 0.2493], ["O", 0.0607, 0.1767, 0.5293], ["O", 0.354, 0.084, 0.5133], ["O", 0.144, 0.7905, 0.628], ["La", 0.5084, 0.9562, 0.5056], ["O", 0.4039, 0.8183, 0.4098], ["O", 0.0164, 0.1985, 0.8841], ["La", 0.8724, 0.6592, 0.9884], ["B", 0.9776, 0.4647, 0.7761], ["O", 0.6789, 0.5436, 0.1054], ["O", 0.3557, 0.642, 0.9004], ["O", 0.11, 0.6586, 0.2964], ["O", 0.1775, 0.4116, 0.1529], ["O", 0.8431, 0.0393, 0.0569], ["O", 0.5378, 0.5092, 0.6447], ["O", 0.8034, 0.906, 0.5841], ["O", 0.984, 0.3795, 0.4047], ["O", 0.8572, 0.4488, 0.0742], ["La", 0.0023, 0.5029, 0.2229], ["O", 0.8254, 0.7545, 0.4474], ["B", 0.1088, 0.9483, 0.8273], ["B", 0.7381, 0.4538, 0.0582], ["O", 0.7746, 0.2211, 0.2677], ["La", 0.68, 0.0539, 0.2208], ["O", 0.3944, 0.189, 0.866], ["La", 0.4229, 0.8604, 0.217], ["O", 0.2336, 0.226, 0.0822], ["O", 0.1969, 0.0249, 0.8533], ["O", 0.1708, 0.081, 0.2915], ["La", 0.4123, 0.9836, 0.8648], ["O", 0.8418, 0.1031, 0.5324], ["O", 0.3643, 0.6716, 0.1508], ["La", 0.1928, 0.5995, 0.7362], ["O", 0.0725, 0.4085, 0.7308], ["O", 0.4308, 0.4769, 0.0049], ["O", 0.1962, 0.8868, 0.2339], ["O", 0.6923, 0.3713, 0.985], ["La", 0.7181, 0.9621, 0.9], ["O", 0.4935, 0.2988, 0.2106], ["O", 0.4191, 0.8911, 0.6852], ["B", 0.6583, 0.1667, 0.776], ["O", 0.5967, 0.0701, 0.7463], ["O", 0.1042, 0.839, 0.8725], ["La", 0.9589, 0.7963, 0.7033], ["O", 0.3195, 0.9195, 0.0395], ["O", 0.6596, 0.6102, 0.8512], ["O", 0.593, 0.0801, 0.0273], ["La", 0.5406, 0.6684, 0.0143], ["O", 0.2916, 0.3626, 0.3734], ["O", 0.0512, 0.6149, 0.0381], ["La", 0.1669, 0.3678, 0.5276], ["O", 0.6089, 0.2744, 0.7708]]}, "structure_after_r2scan": {"lattice_angstrom": [[12.075, 0.172, -0.123], [0.172, 11.592, 0.076], [-0.123, 0.076, 10.688]], "sites_fractional": [["B", 0.4011, 0.5107, 0.6434], ["O", 0.0079, 0.9065, 0.0793], ["O", 0.8577, 0.8174, 0.8382], ["La", 0.9361, 0.8134, 0.3107], ["B", 0.9192, 0.9773, 0.099], ["La", 0.6757, 0.6462, 0.3148], ["La", 0.3698, 0.1678, 0.284], ["La", 0.6447, 0.3349, 0.3545], ["O", 0.0967, 0.9196, 0.4128], ["O", 0.5597, 0.8426, 0.8616], ["O", 0.1428, 0.5567, 0.5096], ["La", 0.2183, 0.0189, 0.5934], ["O", 0.2374, 0.2119, 0.6816], ["La", 0.1581, 0.0594, 0.0568], ["O", 0.2438, 0.5223, 0.9327], ["La", 0.5317, 0.2896, 0.9888], ["La", 0.2203, 0.3128, 0.8661], ["O", 0.5775, 0.7671, 0.1681], ["B", 0.7332, 0.8019, 0.5433], ["La", 0.4584, 0.7659, 0.6653], ["O", 0.3598, 0.6124, 0.5884], ["O", 0.321, 0.4357, 0.6869], ["La", 0.3814, 0.4721, 0.2481], ["O", 0.8403, 0.6915, 0.1931], ["La", 0.706, 0.4486, 0.7312], ["B", 0.1397, 0.3123, 0.1766], ["O", 0.8968, 0.401, 0.8115], ["O", 0.7394, 0.0052, 0.4202], ["La", 0.4292, 0.2597, 0.6252], ["B", 0.8611, 0.4006, 0.4618], ["B", 0.3527, 0.5513, 0.9292], ["O", 0.563, 0.206, 0.475], ["La", 0.1659, 0.7158, 0.0768], ["O", 0.9694, 0.5846, 0.7488], ["B", 0.1514, 0.9607, 0.3106], ["B", 0.7984, 0.9906, 0.528], ["O", 0.5204, 0.0193, 0.2926], ["La", 0.9587, 0.157, 0.3584], ["O", 0.7743, 0.1643, 0.7855], ["O", 0.5446, 0.5108, 0.3467], ["La", 0.8817, 0.2588, 0.0101], ["O", 0.6285, 0.7682, 0.5309], ["O", 0.0311, 0.2718, 0.1692], ["O", 0.8024, 0.4847, 0.3924], ["O", 0.0841, 0.9639, 0.7715], ["La", 0.2245, 0.7177, 0.4243], ["La", 0.9647, 0.2001, 0.7023], ["O", 0.811, 0.3412, 0.5557], ["O", 0.8915, 0.9977, 0.2239], ["O", 0.0685, 0.1737, 0.5282], ["O", 0.3602, 0.0982, 0.4854], ["O", 0.1692, 0.7857, 0.6175], ["La", 0.5371, 0.0042, 0.5088], ["O", 0.3991, 0.837, 0.4477], ["O", 0.0515, 0.2012, 0.9044], ["La", 0.8809, 0.6475, 0.956], ["B", 0.9787, 0.4657, 0.7595], ["O", 0.6606, 0.5172, 0.1222], ["O", 0.3816, 0.6495, 0.8621], ["O", 0.075, 0.6869, 0.277], ["O", 0.1617, 0.4003, 0.2571], ["O", 0.8508, 0.0361, 0.0142], ["O", 0.511, 0.4851, 0.6586], ["O", 0.7558, 0.9047, 0.6138], ["O", 0.965, 0.367, 0.4218], ["O", 0.848, 0.4538, 0.0866], ["La", 0.9806, 0.5115, 0.2459], ["O", 0.8237, 0.7524, 0.4889], ["B", 0.1381, 0.8813, 0.8491], ["B", 0.7357, 0.4519, 0.0607], ["O", 0.7763, 0.2225, 0.224], ["La", 0.6876, 0.0523, 0.1949], ["O", 0.3942, 0.2112, 0.8717], ["La", 0.4138, 0.8594, 0.2331], ["O", 0.2233, 0.2624, 0.1076], ["O", 0.2284, 0.9069, 0.926], ["O", 0.1482, 0.078, 0.2844], ["La", 0.4301, 0.0074, 0.8992], ["O", 0.896, 0.0363, 0.561], ["O", 0.323, 0.666, 0.2092], ["La", 0.1811, 0.6067, 0.7223], ["O", 0.0735, 0.4068, 0.7202], ["O", 0.4336, 0.4882, 0.9971], ["O", 0.2066, 0.8865, 0.2333], ["O", 0.707, 0.3738, 0.9677], ["La", 0.722, 0.9577, 0.8534], ["O", 0.499, 0.2957, 0.2013], ["O", 0.3898, 0.9483, 0.6941], ["B", 0.6632, 0.1769, 0.75], ["O", 0.6031, 0.0825, 0.7157], ["O", 0.0975, 0.7693, 0.8567], ["La", 0.9693, 0.8195, 0.6763], ["O", 0.3471, 0.0356, 0.1012], ["O", 0.704, 0.6014, 0.8601], ["O", 0.6008, 0.0847, 0.9979], ["La", 0.5609, 0.6625, 0.9831], ["O", 0.3455, 0.3432, 0.4196], ["O", 0.0389, 0.5814, 0.0508], ["La", 0.1679, 0.3626, 0.5061], ["O", 0.6066, 0.2806, 0.759]]}, "run_times": ["r²SCAN and HSE06 on the channel's crystal in our DFT code (4 atoms): 11 s on 16 vCPUs (Intel Xeon).", "melt, quench and vibrations of the glass with PET-MAD, 6 runs (100 atoms): 1,218 to 2,133 s each on 4 vCPUs (AMD EPYC, Intel Xeon).", "r²SCAN relaxation of the glass in our DFT code, 6 runs (100 atoms): 133 to 934 s each on 16 vCPUs (AMD EPYC, Intel Xeon).", "levels of the glass in our DFT code, once with HSE06 and twice with dielectric-dependent PBE0, 6 runs (100 atoms): 219 to 405 s each on 16 vCPUs (AMD EPYC, Intel Xeon).", "melt and quench of the insulator on the channel with PET-MAD, 10 runs (277 atoms): 961 to 1,580 s each on 16 vCPUs (AMD EPYC, Intel Xeon).", "r²SCAN relaxation of the stack in our DFT code, 10 runs (367 atoms): 563 to 1,688 s each on 16 vCPUs (Intel Xeon)."]}